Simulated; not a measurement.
{"formula": "Bi12AlO20", "space_group": "I23", "property": "electric field gradients and quadrupole couplings", "method": {"name": "r²SCAN", "program": "dft", "known_error": "In our tests on 74 crystals, 83 quadrupole couplings of various elements lay typically 10% from the measured ones, and within 25% four times in five, though small ones can be far off."}, "notes": ["The gradients are for atoms at rest. Vzz is the tensor's principal value of largest size. A coupling is the size of eQVzz/h, for the isotope's tabulated quadrupole moment Q (Stone, IAEA, INDC(NDS)-0833, 2021, and for Bi arXiv:2503.19488). A site's number counts its element's sites in the structure's order. The gradients are calculated with harder PAW data than usual, which can change the gradients at elements other than Bi by about a tenth.", "Spin–orbit coupling is left out, which can move the gradients at and beside Bi. In our tests it moved some heavy elements' by next to nothing, and Bi's in Bi₂Se₃ by over half."], "caution": "Some of these results are doubtful; see the notes after them.", "structure": {"cell": {"a": 10.104}, "sites": [["Bi", "24f", 0.0106, 0.1747, 0.3156], ["Al", "2a", 0, 0, 0], ["O", "8c", 0.1914, 0.1914, 0.1914], ["O", "8c", 0.398, 0.398, 0.398], ["O", "24f", 0.0161, 0.3664, 0.7518]], "relaxed_in": "r²SCAN", "starting_structure": "a calculated one from the Materials Project"}, "values": {"sites": {"Bi": {"Vzz_1e21_V_per_m2": -63.7, "asymmetry": 0.14, "Vzz_axis": "at 18° to its shortest bond (to O)", "isotope": "209Bi", "quadrupole_coupling_size_MHz": 650, "highest_NQR_line_MHz": 108}, "Al": {"Vzz_1e21_V_per_m2": 0.0}, "O1": {"Vzz_1e21_V_per_m2": -6.48, "asymmetry": 0.0, "isotope": "17O", "quadrupole_coupling_size_MHz": 4.01, "highest_NQR_line_MHz": 1.2}, "O2": {"Vzz_1e21_V_per_m2": -0.83, "asymmetry": 0.0, "isotope": "17O", "quadrupole_coupling_size_MHz": 0.514, "highest_NQR_line_MHz": 0.154}, "O3": {"Vzz_1e21_V_per_m2": 6.01, "asymmetry": 0.63, "isotope": "17O", "quadrupole_coupling_size_MHz": 3.72, "highest_NQR_line_MHz": 1.05}}}, "ground_state": {"method": "r²SCAN", "program": "dft", "energy_above_hull_meV_per_atom": 31, "magnetic_order": "none"}, "notes_on_the_results": {"notes": ["Among the atoms of Bi, Vzz lies along 12 different directions.", "By Löwdin's projections, Bi's p orbital along the axis of Vzz holds 0.68 electrons, and the two across it 0.53 each on average. These counts move charge from anions to cations, so they compare only between sites with like neighbours, and to about 0.03 electron. In our tests an imbalance of under 0.2 electron followed the gradient poorly.", "At O1, O2 and O3, a coarser mesh of k-points may change the gradient by up to a quarter, or by 0.04 × 10²¹ V/m² where it is small.", "The remaining notes are on the crystal's structure and ground state.", "The ground state's Fermi level lies about 0.1 eV below a gap of about 2.8 eV, with 1 hole between them for every 33 atoms. A functional without exact exchange, or a high symmetry, can spread out a carrier that the real crystal traps."]}, "run_times": {"this_property": ["r²SCAN single point with electric field gradients, 2 runs (33 atoms, 800 eV cutoff): 36 s (5×5×5 k-mesh) and 61 s (6×6×6 k-mesh) on 16 vCPUs (AMD EPYC).", "r²SCAN single point (33 atoms, 6×6×6 k-mesh): 27 s on 16 vCPUs (AMD EPYC).", "Together these used 33 vCPU-minutes."]}}